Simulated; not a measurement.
{"molecule": "RhF(NH2)", "what": "How amidofluororhodium ionises, takes up an electron and breaks into ions, in the gas", "formula": "H2FNRh", "ligands": {"NH2": "amido"}, "about": "Each species is calculated as one molecule in vacuum, in its lowest form found. Molecules are chosen to fill series, and some have never been made.", "series": ["The ions of MF(NH2), in the gas", "The ions of Rh(NH2)X, in the gas", "The ions of RhFX, in the gas", "The ions of RhFₙ(NH2), in the gas", "The ions of RhF₂₋ₙ(NH2)ₙ, in the gas", "Ions by the loss of F from MF(NH2), in the gas", "Ions by the loss of X from Rh(NH2)X, in the gas", "Ions by the loss of F from RhFX, in the gas", "Ions by the loss of NH2 from MF(NH2), in the gas", "Ions by the loss of NH2 from Rh(NH2)X, in the gas", "Ions by the loss of X from RhFX, in the gas", "Ions by the loss of NH2 from RhFₙ(NH2), in the gas"], "method": {"program": "PySCF 2.15.1, with density fitting. Our own code converges most of its orbitals, by direct minimisation, moves the atoms, and does some of its sums in a faster order.", "structures": "Relaxed in ωB97X-D3(BJ) and def2-TZVP (def2-SVP on C and H past 12 atoms), with core potentials beyond Kr, and with diffuse s and p functions for an anion. Differences of its forces gave the harmonic vibrations. Hirshfeld's charges and spins rest on spherical, spin-restricted Hartree–Fock atoms in their ground configurations, with fractional fillings.", "search": "A neutral's shapes, conformers and spins were searched with the learned potential OrbMol-v2, and then with DFT. Each ion was relaxed in its likely spins, first in def2-SVP, from the neutral's structure, from forms that the potential proposed and, with up to 8 atoms, from stretched and bent ones. It's the lowest form that any start reached, even if its bonds changed. Other isomers weren't searched for, and may lie lower.", "energies": "Differences of single points on those structures, with all electrons and scalar relativity (X2C), in x2c-TZVPPall with diffuse s, p and d functions (on H, x2c-TZVPall with a diffuse s). Each electronic state is the lowest found in ωB97X-D3(BJ), and the other methods start from it. Open shells are unrestricted, and so is a singlet where that was found to lower it. The main method is ωB97M-V, whose VV10 term is added after convergence, and B2GP-PLYP is a double hybrid. Each species has the spin that is lowest in ωB97M-V, unless all three other functionals put another lower. PBE0, and r²SCAN more so, tend to spread a hole or an extra electron too widely, which makes such ions too stable. An anion counts only if it holds its electron, in ωB97M-V and at its own structure, since the energy of one that doesn't depends on the basis.", "CCSD(T)": "On BHandHLYP's determinant of the same state, in x2c-QZVPPall with diffuse s to f functions (on H, x2c-TZVPPall with diffuse s and p). The empty orbitals are cut to the natural ones with fillings over about 10⁻⁴, and MP2 adds the rest. The valence is correlated, with the outer core of groups 1 to 12 and the filled d shell of groups 13 and 14. It isn't extrapolated to a complete basis.", "shared_terms": "Every method's value includes the same spin–orbit shift, from two-component X2C with Boettger's screening, in a split-valence basis, with 30% exact and 70% non-collinear Slater exchange, whose spin part is scaled where a transition metal's spin would otherwise change. In tests that scaling itself lowered a state by up to 0.14 eV (2% of an ionisation energy), and which states had it isn't recorded. The shift can also miss much of a degenerate level's lowering, which matters most in small radicals of heavy metals. Adiabatic values and thresholds are for 0 K, with the same unscaled zero-point energies. Vertical ones have none. An affinity is positive where the anion lies below the neutral.", "neutrals_whose_search_was_refined_in_PBE0-D3(BJ)_in_dft": ["RhF", "NH2"]}, "checks_against_measurements": ["On 24 measured vertical ionisation energies of transition metals' compounds (d⁰ and d¹⁰ halides and oxides, metallocenes and two carbonyls), ωB97M-V is off by a mean of 0.22 eV (2.3%), which passes the limit of 5% that was set beforehand, as do its trends. It had no case like this one, so this counts as unchecked.", "On 23 measured adiabatic ionisation energies of transition metals' compounds (small oxides, carbonyls, Cp compounds and three monofluorides), ωB97M-V is off by a mean of 0.22 eV (2.9%), which passes the limit of 5% that was set beforehand, as do its trends. It had no case like this one, so this counts as unchecked.", "On 36 measured adiabatic electron affinities of transition metals' compounds (mostly oxides and carbonyls, with only two halides), ωB97M-V is off by a mean of 0.20 eV (9.8%), which passes the limit of 12% that was set beforehand, as do its trends. It had no case like this one, so this counts as unchecked.", "On 14 measured vertical detachment energies (two thirds of them of metal halides' closed-shell anions), ωB97M-V is off by a mean of 0.13 eV (2.7%), but that is too few to judge. It gave no value for 1 more. Its mean signed error is -2.0%, and its largest is 0.22 eV. Its differences between related molecules are 17% off, and 5 of the 5 that are clearly not zero have the right sign. The other methods' mean errors are PBE0-D3(BJ) 11.1% on 14, r²SCAN-D4 15.0% on 14, B2GP-PLYP-D3(BJ) 5.4% on 14, CCSD(T) 1.2% on 14.", "On 16 measured thresholds of dissociative ionisation (of halomethanes, three hydrides and three carbonyls), ωB97M-V is off by a mean of 0.25 eV (2.1%), which passes the limit of 3% that was set beforehand, as do its trends. It had no case like this one, so this counts as unchecked.", "Vertical affinities and the other thresholds have no check of their own."], "check_of_the_search": "120 of these molecules, of up to 25 atoms, were drawn at random and calculated again from other starts, with twice the search. Of 63 main-group ones, 59 kept their ionisation energies and adiabatic affinity within 0.05 eV (about 0.5% of an ionisation energy), and in 1 a value changed by over 0.2 eV or only one search found the ion. Of 57 with a transition metal, 54 kept their ionisation energies and adiabatic affinity within 0.05 eV (about 0.5% of an ionisation energy), and in none a value changed by over 0.2 eV or only one search found the ion.", "check_in_a_second_code": "Psi4 1.11 repeated ωB97M-V's single points for 56 small molecules drawn at random, from its own first guess and with no search for the electronic state. Of 99 adiabatic ionisation energies and affinities, 88 agree within 0.02 eV (about 0.2% of an ionisation energy, or 1% of an affinity), and 9 differ by over 0.1 eV. In 8 of those Psi4's total energies are the higher, as they would be if it stopped in a higher state. The median difference is 0.3 meV. ", "doubts": ["Some of these results are doubtful; see the notes after them."], "ionisation": {"vertical_ionisation_energy": {"eV": {"ωB97M-V": 9.3, "PBE0-D3(BJ)": 9.23, "r²SCAN-D4": 9.07, "B2GP-PLYP-D3(BJ)": 9.42, "CCSD(T)": 9.3}, "agreement": "They agree on its sign, and span 0.35 eV (4% of ωB97M-V's).", "of_which_eV": {"spin–orbit": -0.03}}, "adiabatic_ionisation_energy": {"eV": {"ωB97M-V": 9.16, "PBE0-D3(BJ)": 9.04, "r²SCAN-D4": 8.83, "B2GP-PLYP-D3(BJ)": 9.25, "CCSD(T)": 9.09}, "agreement": "They agree on its sign, and span 0.42 eV (5% of ωB97M-V's).", "of_which_eV": {"zero-point": 0.04, "spin–orbit": -0.01}}, "the_ion's_relaxation_from_the_neutral's_structure_in_ωB97M-V_eV": -0.2, "the_orbital_that_is_emptied_in_ωB97M-V": {"percent_on": {"N 2p": 84, "Rh 4d": 14}, "rms_radius_Å": 1.3, "without_that_electron_it_is_a": "triplet"}}, "attachment": {"vertical_electron_affinity": {"eV": {"ωB97M-V": 1.82, "PBE0-D3(BJ)": 1.76, "r²SCAN-D4": 1.85, "B2GP-PLYP-D3(BJ)": 1.98, "CCSD(T)": 2.04}, "agreement": "They agree on its sign, and span 0.28 eV (15% of ωB97M-V's).", "of_which_eV": {"spin–orbit": 0.0}}, "adiabatic_electron_affinity": {"eV": {"ωB97M-V": 1.97, "PBE0-D3(BJ)": 1.85, "r²SCAN-D4": 1.94, "B2GP-PLYP-D3(BJ)": 2.1, "CCSD(T)": 2.14}, "agreement": "They agree on its sign, and span 0.29 eV (15% of ωB97M-V's).", "of_which_eV": {"zero-point": 0.04, "spin–orbit": 0.01}}, "anion's_vertical_detachment_energy": {"eV": {"ωB97M-V": 2.14, "PBE0-D3(BJ)": 2.03, "r²SCAN-D4": 2.08, "B2GP-PLYP-D3(BJ)": 2.27, "CCSD(T)": 2.3}, "agreement": "They agree on its sign, and span 0.27 eV (13% of ωB97M-V's).", "of_which_eV": {"spin–orbit": -0.01}}, "the_ion's_relaxation_from_the_neutral's_structure_in_ωB97M-V_eV": -0.11, "the_extra_electron's_orbital_in_the_relaxed_anion_in_ωB97M-V": {"percent_on": {"Rh 4d": 50, "Rh 5s": 39, "N 2p": 6}, "rms_radius_Å": 1.6, "without_that_electron_it_is_a": "quartet"}}, "breaking": {"a_threshold_is": "The least energy that an electron has to bring, for two parts at rest in their lowest forms. An ion can appear later than that, since no barrier or rate of breaking is calculated, and attachment happens only at the molecule's resonances, which aren't calculated either. A negative threshold means that the step gives out energy. To break a bond into neutrals or an ion pair, an electron usually has to excite the molecule first, which can take several eV more than the energy given. Only the breaks that are listed were calculated, and another, such as one within a ligand or the loss of H2 or HX, may need less.", "breaks": [{"parts": [{"species": "Rh(NH2)", "name": "amidorhodium", "spins": {"Rh(NH2)": "triplet", "Rh(NH2)⁺": "quartet", "Rh(NH2)⁻": "doublet"}, "in_ωB97M-V_eV": {"adiabatic ionisation energy": 7.52, "adiabatic electron affinity": 0.68}}, {"species": "F", "name": "fluorine atom", "spins": {"F": "doublet", "F⁺": "triplet", "F⁻": "singlet"}, "in_ωB97M-V_eV": {"adiabatic ionisation energy": 17.43, "adiabatic electron affinity": 3.34}}], "thresholds": [{"bond dissociation energy at 0 K": "RhF(NH2) → Rh(NH2) + F", "eV": {"ωB97M-V": 4.18, "PBE0-D3(BJ)": 4.21, "r²SCAN-D4": 4.42, "B2GP-PLYP-D3(BJ)": 4.18, "CCSD(T)": 4.27}, "agreement": "They agree on its sign, and span 0.24 eV (6% of ωB97M-V's).", "of_which_eV": {"zero-point": -0.07, "spin–orbit": 0.0}}, {"dissociative ionisation": "e⁻ + RhF(NH2) → Rh(NH2)⁺ + F + 2 e⁻", "eV": {"ωB97M-V": 11.7, "PBE0-D3(BJ)": 11.62, "r²SCAN-D4": 11.84, "B2GP-PLYP-D3(BJ)": 11.68, "CCSD(T)": 11.79}, "agreement": "They agree on its sign, and span 0.22 eV (2% of ωB97M-V's).", "of_which_eV": {"zero-point": -0.05, "spin–orbit": -0.03}, "dissociation_energy_of_RhF(NH2)⁺_into_these_in_ωB97M-V_eV": 2.54}, {"dissociative ionisation": "e⁻ + RhF(NH2) → Rh(NH2) + F⁺ + 2 e⁻", "eV": {"ωB97M-V": 21.61, "PBE0-D3(BJ)": 21.64, "r²SCAN-D4": 21.94, "B2GP-PLYP-D3(BJ)": 21.55, "CCSD(T)": 21.6}, "agreement": "They agree on its sign, and span 0.39 eV (2% of ωB97M-V's).", "of_which_eV": {"zero-point": -0.07, "spin–orbit": 0.0}, "dissociation_energy_of_RhF(NH2)⁺_into_these_in_ωB97M-V_eV": 12.45}, {"dissociative attachment": "e⁻ + RhF(NH2) → Rh(NH2)⁻ + F", "eV": {"ωB97M-V": 3.5, "PBE0-D3(BJ)": 3.47, "r²SCAN-D4": 3.56, "B2GP-PLYP-D3(BJ)": 3.5, "CCSD(T)": 3.35}, "agreement": "They agree on its sign, and span 0.21 eV (6% of ωB97M-V's).", "of_which_eV": {"zero-point": -0.06, "spin–orbit": -0.03}, "dissociation_energy_of_RhF(NH2)⁻_into_these_in_ωB97M-V_eV": 5.47}, {"dissociative attachment": "e⁻ + RhF(NH2) → Rh(NH2) + F⁻", "eV": {"ωB97M-V": 0.85, "PBE0-D3(BJ)": 0.99, "r²SCAN-D4": 1.13, "B2GP-PLYP-D3(BJ)": 0.83, "CCSD(T)": 0.93}, "agreement": "They agree on its sign, and span 0.30 eV (35% of ωB97M-V's).", "of_which_eV": {"zero-point": -0.07, "spin–orbit": 0.0}, "dissociation_energy_of_RhF(NH2)⁻_into_these_in_ωB97M-V_eV": 2.82}, {"ion pair": "e⁻ + RhF(NH2) → Rh(NH2)⁺ + F⁻ + e⁻", "eV": {"ωB97M-V": 8.36, "PBE0-D3(BJ)": 8.4, "r²SCAN-D4": 8.56, "B2GP-PLYP-D3(BJ)": 8.33, "CCSD(T)": 8.45}, "agreement": "They agree on its sign, and span 0.23 eV (3% of ωB97M-V's).", "of_which_eV": {"zero-point": -0.05, "spin–orbit": -0.02}}]}, {"parts": [{"species": "RhF", "name": "rhodium monofluoride", "spins": {"RhF": "triplet", "RhF⁺": "quartet", "RhF⁻": "quartet"}, "in_ωB97M-V_eV": {"adiabatic ionisation energy": 9.17, "adiabatic electron affinity": 1.08}}, {"species": "NH2", "name": "amino radical", "spins": {"NH2": "doublet", "NH2⁺": "triplet", "NH2⁻": "singlet"}, "in_ωB97M-V_eV": {"adiabatic ionisation energy": 11.11, "adiabatic electron affinity": 0.67}}], "thresholds": [{"bond dissociation energy at 0 K": "RhF(NH2) → RhF + NH2", "eV": {"ωB97M-V": 2.68, "PBE0-D3(BJ)": 2.86, "r²SCAN-D4": 2.96, "B2GP-PLYP-D3(BJ)": 2.77, "CCSD(T)": 2.86}, "agreement": "They agree on its sign, and span 0.28 eV (10% of ωB97M-V's).", "of_which_eV": {"zero-point": -0.14, "spin–orbit": -0.04}}, {"dissociative ionisation": "e⁻ + RhF(NH2) → RhF⁺ + NH2 + 2 e⁻", "eV": {"ωB97M-V": 11.85, "PBE0-D3(BJ)": 11.93, "r²SCAN-D4": 11.97, "B2GP-PLYP-D3(BJ)": 11.93, "CCSD(T)": 11.97}, "agreement": "They agree on its sign, and span 0.12 eV (1% of ωB97M-V's).", "of_which_eV": {"zero-point": -0.14, "spin–orbit": -0.02}, "dissociation_energy_of_RhF(NH2)⁺_into_these_in_ωB97M-V_eV": 2.69}, {"dissociative ionisation": "e⁻ + RhF(NH2) → RhF + NH2⁺ + 2 e⁻", "eV": {"ωB97M-V": 13.79, "PBE0-D3(BJ)": 13.96, "r²SCAN-D4": 14.04, "B2GP-PLYP-D3(BJ)": 13.85, "CCSD(T)": 13.99}, "agreement": "They agree on its sign, and span 0.25 eV (2% of ωB97M-V's).", "of_which_eV": {"zero-point": -0.21, "spin–orbit": -0.04}, "dissociation_energy_of_RhF(NH2)⁺_into_these_in_ωB97M-V_eV": 4.63}, {"dissociative attachment": "e⁻ + RhF(NH2) → RhF⁻ + NH2", "eV": {"ωB97M-V": 1.6, "PBE0-D3(BJ)": 1.58, "r²SCAN-D4": 1.53, "B2GP-PLYP-D3(BJ)": 1.5, "CCSD(T)": 1.52}, "agreement": "They agree on its sign, and span 0.10 eV (6% of ωB97M-V's).", "of_which_eV": {"zero-point": -0.15, "spin–orbit": -0.03}, "dissociation_energy_of_RhF(NH2)⁻_into_these_in_ωB97M-V_eV": 3.57}, {"dissociative attachment": "e⁻ + RhF(NH2) → RhF + NH2⁻", "eV": {"ωB97M-V": 2.01, "PBE0-D3(BJ)": 2.32, "r²SCAN-D4": 2.43, "B2GP-PLYP-D3(BJ)": 2.12, "CCSD(T)": 2.14}, "agreement": "They agree on its sign, and span 0.42 eV (21% of ωB97M-V's).", "of_which_eV": {"zero-point": -0.16, "spin–orbit": -0.04}, "dissociation_energy_of_RhF(NH2)⁻_into_these_in_ωB97M-V_eV": 3.98}, {"ion pair": "e⁻ + RhF(NH2) → RhF⁺ + NH2⁻ + e⁻", "eV": {"ωB97M-V": 11.18, "PBE0-D3(BJ)": 11.39, "r²SCAN-D4": 11.44, "B2GP-PLYP-D3(BJ)": 11.29, "CCSD(T)": 11.25}, "agreement": "They agree on its sign, and span 0.26 eV (2% of ωB97M-V's).", "of_which_eV": {"zero-point": -0.15, "spin–orbit": -0.02}}]}], "notes": ["In ωB97M-V the lowest dissociative ionisation here is e⁻ + RhF(NH2) → Rh(NH2)⁺ + F + 2 e⁻, at 11.70 eV. It's the lowest in the other methods too.", "In ωB97M-V the lowest dissociative attachment here is e⁻ + RhF(NH2) → Rh(NH2) + F⁻, at 0.85 eV. It's the lowest in the other methods too."]}, "structures": [{"species": "RhF(NH2)", "spin": "quartet", "⟨S²⟩_in_ωB97M-V": 3.76, "spins_relaxed": ["doublet", "quartet"], "electronic_energies_of_other_low_spins_over_this_one_eV": {"doublet": {"ωB97M-V": 0.11, "PBE0-D3(BJ)": 0.17, "r²SCAN-D4": 0.13, "B2GP-PLYP-D3(BJ)": 0.07}}, "starts_relaxed": {"by the learned potential": 50, "by DFT": 10}, "in_ωB97X-D3(BJ)": {"parts": [{"part": "Rh", "count": 1, "Hirshfeld_charge_e": 0.5, "Hirshfeld_spin": 2.39}, {"part": "F", "count": 1, "distances_Å": {"Rh–F": 1.884}, "Hirshfeld_charge_e": -0.36, "Hirshfeld_spin": 0.2}, {"part": "NH2", "count": 1, "distances_Å": {"Rh–N": 1.912}, "Hirshfeld_charge_e": -0.13, "Hirshfeld_spin": 0.41}], "angles_degrees": {"F–Rh–N": [172]}, "zero_point_energy_eV": 0.7, "harmonic_wavenumbers_cm⁻¹": "104 121 418 583 600 670 1555 3570 3665", "atoms_Å": "Rh 0.000 0.000 0.000; F -1.514 1.066 -0.353; N 1.364 -1.296 0.341; H 1.217 -2.295 0.311; H 2.328 -1.092 0.571"}}, {"species": "RhF(NH2)⁺", "spin": "triplet", "⟨S²⟩_in_ωB97M-V": 2.03, "spins_relaxed": ["singlet", "triplet", "quintet"], "electronic_energies_of_other_low_spins_over_this_one_eV": {"singlet": {"ωB97M-V": 0.05, "PBE0-D3(BJ)": 0.08, "r²SCAN-D4": 0.12, "B2GP-PLYP-D3(BJ)": 0.14, "note": "This is a mixture of spins (⟨S²⟩ is 0.80 in ωB97M-V), so the pure singlet's gap may differ much."}, "quintet": {"ωB97M-V": 0.28, "PBE0-D3(BJ)": 0.24, "r²SCAN-D4": 0.27, "B2GP-PLYP-D3(BJ)": 0.18}}, "starts_relaxed": {"by the learned potential": 72, "by DFT": 16}, "in_ωB97X-D3(BJ)": {"parts": [{"part": "Rh", "count": 1, "Hirshfeld_charge_e": 0.94, "Hirshfeld_spin": 1.38}, {"part": "F", "count": 1, "distances_Å": {"Rh–F": 1.825}, "Hirshfeld_charge_e": -0.21, "Hirshfeld_spin": 0.08}, {"part": "NH2", "count": 1, "distances_Å": {"Rh–N": 1.827}, "Hirshfeld_charge_e": 0.27, "Hirshfeld_spin": 0.54}], "angles_degrees": {"F–Rh–N": [103]}, "zero_point_energy_eV": 0.736, "harmonic_wavenumbers_cm⁻¹": "183 223 631 691 739 813 1570 3455 3565", "atoms_Å": "Rh 0.000 0.000 0.000; F -1.264 0.873 0.985; N 0.905 -0.964 1.261; H 0.500 -1.811 1.661; H 1.572 -0.509 1.886"}}, {"species": "RhF(NH2)⁻", "spin": "triplet", "⟨S²⟩_in_ωB97M-V": 2.01, "spins_relaxed": ["singlet", "triplet", "quintet"], "electronic_energies_of_other_low_spins_over_this_one_eV": {"singlet": {"ωB97M-V": 0.24, "PBE0-D3(BJ)": 0.25, "r²SCAN-D4": 0.38, "B2GP-PLYP-D3(BJ)": 0.35, "note": "This is a mixture of spins (⟨S²⟩ is 0.98 in ωB97M-V), so the pure singlet's gap may differ much. It's probably about twice as large."}}, "starts_relaxed": {"by the learned potential": 40, "by DFT": 11}, "in_ωB97X-D3(BJ)": {"parts": [{"part": "Rh", "count": 1, "Hirshfeld_charge_e": -0.1, "Hirshfeld_spin": 1.77}, {"part": "F", "count": 1, "distances_Å": {"Rh–F": 1.984}, "Hirshfeld_charge_e": -0.49, "Hirshfeld_spin": 0.09}, {"part": "NH2", "count": 1, "distances_Å": {"Rh–N": 1.988}, "Hirshfeld_charge_e": -0.41, "Hirshfeld_spin": 0.13}], "angles_degrees": {"F–Rh–N": [175]}, "zero_point_energy_eV": 0.662, "harmonic_wavenumbers_cm⁻¹": "41 128 304 444 529 563 1535 3529 3608", "atoms_Å": "Rh 0.000 0.000 0.000; F -1.431 1.239 -0.592; N 1.334 -1.379 0.523; H 1.152 -1.958 1.333; H 2.315 -1.127 0.540"}}], "notes_on_the_results": {"doubts": ["The doublet of RhF(NH2) lies too close to its quartet to be sure of its spin.", "The singlet of RhF(NH2)⁺ lies too close to its triplet to be sure of its spin.", "In the reference determinant of B2GP-PLYP-D3(BJ), RhF(NH2)⁺ is a mixture of spins (⟨S²⟩ is 2.16, against 2.00 for a pure triplet), which makes B2GP-PLYP-D3(BJ) less sure.", "In ωB97M-V, Rh(NH2)⁻ is a mixture of spins (⟨S²⟩ is 0.96, against 0.75 for a pure doublet), and no energy is corrected for that.", "In r²SCAN-D4, RhF slid away from the electronic state that it started in.", "The methods disagree on the spin of RhF⁻: the doublet is lower in ωB97M-V, by up to 0.05 eV. The relaxed RhF⁻ is taken as the quartet in every method.", "In r²SCAN-D4, RhF⁻ slid away from the electronic state that it started in.", "In ωB97M-V, RhF(NH2)⁺ at the neutral's structure is a mixture of spins (⟨S²⟩ is 2.60, against 2.00 for a pure triplet), and no energy is corrected for that."]}, "run_times": ["search over shapes, conformers and spins, with the learned potential OrbMol-v2, 2 runs (4 to 5 atoms): 18 to 23 s each on 4 vCPUs (AMD EPYC).", "ωB97X-D3(BJ) relaxations of a neutral species, with its vibrations, and its single points in four functionals and with spin–orbit coupling, and its ions at that structure, its Hartree–Fock orbitals and its dipole in small fields, in PySCF, 5 runs (1 to 5 atoms): 14 to 784 s each on 4 vCPUs (AMD EPYC).", "CCSD(T) in a quadruple-zeta basis, in PySCF, 12 runs (2 to 5 atoms): 89 to 448 s each on 8 vCPUs (AMD EPYC, Intel Xeon).", "search over the ions' shapes, conformers and spins, with the learned potential OrbMol-v2, 3 runs (3 to 5 atoms): 16 to 45 s each on 4 vCPUs (AMD EPYC).", "ωB97X-D3(BJ) relaxations of a cation, with its vibrations, and its single points in four functionals and with spin–orbit coupling, in PySCF, 5 runs (1 to 5 atoms): 10 to 892 s each on 4 vCPUs (AMD EPYC).", "ωB97X-D3(BJ) relaxations of an anion, with its vibrations, and its single points in four functionals and with spin–orbit coupling, in PySCF, 5 runs (1 to 5 atoms): 13 to 649 s each on 4 vCPUs (AMD EPYC, Intel Xeon).", "CCSD(T) in a quadruple-zeta basis, in PySCF, 6 runs (1 to 3 atoms): 7 to 10 s each on 4 vCPUs (AMD EPYC)."]}